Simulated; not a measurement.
{"step": "HfCp(NH)Cl2* → HfCp(NH)Cl* + Cl*", "abbreviations": {"Cp": "cyclopentadienyl, C5H5"}, "face": "HfN(100)", "about": "Part of a network of reactions for the thermal atomic layer deposition of HfN on itself. The slab was cut from the crystal at rev-vdW-DF2's lattice (a = 4.529 Å), and is 6.9 Å thick, with its lowest 50% of atoms held and Hf and N outermost. In rev-vdW-DF2 it had the lowest surface energy of 6 endings with the film's own formula, of 6 low-index faces that aren't polar, each in its smallest cell. In rev-vdW-DF2's tests of this slab with Cl, CO and an adatom, a finer k-mesh than the energies' moved an energy of adsorption by up to 0.02 eV (1.1%), a wider cell (where the site was the same) by 0.01 eV (0.6%), and more held layers by 0.07 eV (3.0%), where the percentages are of those energies' mean size. Its low work function can bring the program's warning of density in the vacuum, but 7.5 Å more vacuum moved the energies of NH₃, NH₂ and Br by at most 0.001 eV (0.1% of their binding). Vibrations are taken on a rigid slab, so by the reduced mass the stretch of a bond to one of its N, other than H's, can be a quarter or more too low.", "method": "Plane-wave PAW DFT in our DFT code. rev-vdW-DF2 made the structures and vibrations, from starts that learned potentials proposed, and r²SCAN+rVV10, optB88-vdW and RPBE are single points on those structures. optB88-vdW is close kin to rev-vdW-DF2, so their agreement shows little, and RPBE has no dispersion, so it binds large fragments too weakly. A star marks what is adsorbed. Each fragment is alone in its cell on a clean face, where a film that grows is crowded and rough. Energies are electronic, with no zero-point energy unless they say so. The slab is Hf40N40, with its lowest 40 atoms held, in a cell of 1.03 nm² by 25 Å, with a dipole correction. Its k-mesh is 2×2 shifted for structures and 3×3 for energies, which are extrapolated from a Gaussian smearing of 0.2 eV. Each energy had a search for lower electronic states. rev-vdW-DF2's also tested for a magnet, and the other methods have spin only where it found one. Wavenumbers are with the slab held still, so by the reduced mass the stretch of a bond to one of its atoms is too low, by up to about half where that atom is much the lighter. Reactants and products are each at their lowest found, and apart, from runs that aren't among those timed here. Atoms count as bonded within 1.22 times the sum of their covalent radii plus 0.1 Å, and hollows of different stacking aren't told apart.", "search": "The learned potential PET-MAD began 18 scans and 40 guesses with the bonds half made, and refined the lowest, which it also tried at 24 other places. Another learned potential climbed from 32 copies of the lowest tops. DFT tried 1 of the lowest paths, and a lower one may exist. Moves between sites and conformers are taken to be faster than the step. One calculator jumped between all these structures, which is the likely cause of any warning on its trajectory's energy.", "known_errors": ["Against 15 barriers of small molecules on Ru, Rh, Ir and NiAl, derived from measurements (three are those of functionals that match molecular beams, one of them RPBE), the mean absolute error was 0.41 eV (46% of the mean size) in rev-vdW-DF2, 0.50 (55%) in r²SCAN+rVV10, 0.35 (39%) in optB88-vdW and 0.16 (18%) in RPBE. On average rev-vdW-DF2 put the 7 from the gas 0.56 eV (77%) too low, the 5 splittings on the surface 0.29 eV (31%) too low and the 3 recombinations 0.28 eV (22%) too high. In rev-vdW-DF2, 29 differences between them of over 0.2 eV (0.87 on average) were 58% off, and 86% had the right sign. So rev-vdW-DF2 missed our pass mark (0.2 eV and 25%, with differences under 50% off and 85% right in sign). RPBE met it. Trends between faces are barely tested. No measured case had a halogen, a precursor or a large ligand, or was on Mo or a silicide.", "In all 26 whole reactions that were checked against tabulated enthalpies (of metal halides, carbonyls and RuO₄), all four methods put the way from the gaseous precursor to the film too far uphill, by a mean 1.6 to 1.9 eV a molecule (47% to 57% of the mean size). Their spread doesn't show this error, and how it's shared among the steps is unknown.", "A random 162 steps were searched again on PET-MAD alone, about three times as hard and from another seed. In rev-vdW-DF2 its top was over 0.1 eV lower (about 14% of a typical barrier) in 24, and that much higher in 11. Only 10 of the lower ones were converged saddles that lead to the products, and those were at most 0.5 eV lower.", "As a test of the program alone, VASP made r²SCAN+rVV10 single points on the same structures for 1099 steps of smaller fragments without spin. Its barriers differed from our DFT code's by a mean 0.004 eV (0.6% of their mean size), and by at most 0.03."], "outcome": "The top is a saddle that was converged on DFT's forces, with a negative curvature along its mode. DFT relaxations from its two sides gave the structures before and after it. Those could stop at 0.05 eV/Å, so either may be a shelf and no true minimum.", "top_above_the_reactants_eV": {"r²SCAN+rVV10": 0.09}, "reaction_energy_eV": {"r²SCAN+rVV10": -0.21, "optB88-vdW": -0.19, "RPBE": -0.46, "signs": "agree"}, "rates": {"about": "By transition-state theory, at kT/h over the highest in free energy of the top and the two sides, with no tunnelling, diffusion or count of equivalent paths. Where two fragments meet, a constant is per site, and is to be multiplied by both coverages. The adsorbate's atoms vibrate harmonically on a rigid slab, with imaginary modes and those under 50 cm⁻¹ raised to that, which understates the entropy of what is loosely bound.", "°C": [200, 300, 400], "forward": {"rev-vdW-DF2_zero_point_change_to_the_top_eV": 0.0, "rev-vdW-DF2_prefactor_over_the_top_at_300_°C_per_s": "2.1e+12", "log10_rate_constant_per_s": {"rev-vdW-DF2": [11.6, 11.7, 11.8], "r²SCAN+rVV10": [11.4, 11.6, 11.7], "optB88-vdW": [11.6, 11.7, 11.8], "RPBE": [11.6, 11.8, 11.9], "range": [0.2, 0.2, 0.2], "range_without_RPBE": [0.2, 0.1, 0.1]}}, "backward": {"rev-vdW-DF2_zero_point_change_to_the_top_eV": 0.02, "rev-vdW-DF2_prefactor_over_the_top_at_300_°C_per_s": "4.0e+11", "log10_rate_constant_per_s": {"rev-vdW-DF2": [8.6, 9.1, 9.5], "r²SCAN+rVV10": [8.2, 8.8, 9.2], "optB88-vdW": [8.6, 9.1, 9.4], "RPBE": [5.7, 6.8, 7.5], "range": [2.9, 2.3, 2.0], "range_without_RPBE": [0.4, 0.3, 0.3]}}}, "in_rev-vdW-DF2": {"apart": {"HfCp(NH)Cl2*": "Hf to 4 Hf and 1 N; C to 1 Hf; Cl to 1 Hf (×2); N to 1 Hf", "HfCp(NH)Cl*": "Hf to 4 Hf and 1 N; Cl to 1 Hf; N to 1 Hf", "Cl*": "Cl to 1 Hf"}, "along_the_path": {"before": {"eV_against_the_top_on_the_structures_mesh": -0.07, "parting_Hf1–Cl12_Å": 2.82, "bonded": "Hf to 4 Hf and 1 N; Cl to 1 Hf (×2); N to 1 Hf"}, "top": {"eV_against_the_top_on_the_structures_mesh": 0.0, "parting_Hf1–Cl12_Å": 3.41, "bonded": "Hf to 4 Hf and 1 N; Cl to 1 Hf (×2); N to 1 Hf"}, "after": {"eV_against_the_top_on_the_structures_mesh": -0.34, "parting_Hf1–Cl12_Å": 5.04, "bonded": "Hf to 4 Hf and 1 N; Cl to 1 Hf (×2); N to 1 Hf"}}, "at_the_top": {"bonds_to_the_slab_Å": {"Hf1–N(s)": [2.21], "Hf1–Hf(s)": [3.1, 3.21, 3.35, 3.41], "Cl12–Hf(s)": [2.6], "Cl13–Hf(s)": [2.59], "N14–Hf(s)": [2.08]}, "own_bonds_Å": {"Hf1–C2": 2.51, "Hf1–C4": 2.53, "C2–C4": 1.41, "Hf1–C6": 2.54, "C4–C6": 1.43, "Hf1–C8": 2.51, "C6–C8": 1.41, "Hf1–C10": 2.46, "C2–C10": 1.44, "C8–C10": 1.43, "Hf1–Cl13": 2.55, "Hf1–N14": 2.0}, "bader_charge_e": -1.18, "bader_charges_e": {"Hf1": 1.94, "C2": -0.15, "C4": -0.15, "C6": -0.14, "C8": -0.12, "C10": -0.29, "Cl12": -0.74, "Cl13": -0.71, "N14": -1.4}, "work_function_eV": {"clean": 2.87, "with_it": 3.37}, "d_band_centre_of_the_bonded_atoms_when_clean_eV": 1.44, "largest_move_of_a_slab_atom_Å": 0.23, "wavenumbers_cm-1": "28i 67 69 83 87 91 130 135 140 187 221 246 258 259 271 284 463 524 590 598 605 686 773 777 802 829 835 877 885 980 997 1044 1052 1107 1233 1334 1356 1408 1420 2986 3129 3140 3147 3157 3440", "structure_Å": "Hf1 0.00 0.00 2.30; C2 0.59 -2.22 3.31; H3 1.44 -2.76 2.89; C4 0.64 -1.30 4.37; H5 1.54 -1.00 4.91; C6 -0.68 -0.81 4.61; H7 -0.97 -0.08 5.36; C8 -1.54 -1.42 3.67; H9 -2.61 -1.26 3.58; C10 -0.76 -2.28 2.83; H11 -1.17 -3.07 2.19; Cl12 3.33 -0.72 2.38; Cl13 1.34 2.15 2.58; N14 -1.72 1.01 2.15; H15 -2.45 1.13 2.85; Hf(s) 2.31 -1.00 0.00; Hf(s) -0.81 -2.05 -0.05; Hf(s) 1.25 2.09 -0.01; Hf(s) -1.87 1.07 0.08; N(s) 0.21 0.04 0.10"}}, "run_times": ["a search for a fragment's poses with the learned potential PET-MAD (95 atoms): 781 s on 16 vCPUs (Intel Xeon).", "a search for a step's saddles with the learned potential PET-MAD (95 atoms): 649 s on 16 vCPUs (Intel Xeon).", "rev-vdW-DF2 search for a saddle and its ends in our DFT code, with the learned potential PET-MAD choosing the steps (95 atoms): 575 s on 16 vCPUs (AMD EPYC).", "rev-vdW-DF2 relaxation of a slab in our DFT code (80 atoms): 41 s on 16 vCPUs (AMD EPYC).", "rev-vdW-DF2 single point on a slab in our DFT code, with a search for lower electronic states, 3 runs (80 to 95 atoms): 50 to 641 s each on 16 vCPUs (AMD EPYC, Intel Xeon).", "r²SCAN+rVV10 single point on a slab in our DFT code, with a search for lower electronic states, 2 runs (80 to 95 atoms): 185 to 217 s each on 16 vCPUs (AMD EPYC).", "optB88-vdW single point on a slab in our DFT code, with a search for lower electronic states, 2 runs (80 to 95 atoms): 68 to 123 s each on 16 vCPUs (AMD EPYC).", "RPBE single point on a slab in our DFT code, with a search for lower electronic states, 2 runs (80 to 95 atoms): 60 to 130 s each on 16 vCPUs (AMD EPYC).", "searches for saddles and their ends with a learned potential, and not DFT (95 atoms): 35 s on one shared H100.", "rev-vdW-DF2 force constants of an adsorbate by finite differences in our DFT code, 3 runs (95 atoms): 573 to 700 s each on 16 vCPUs (AMD EPYC, Intel Xeon)."]}